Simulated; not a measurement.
{"formula": "SnTe", "space_group": "Fm-3m", "property": "the electronic and static permittivities, Born charges and optical vibrations at Γ", "method": {"name": "the dielectric response, starting from the crystal as relaxed in BLYP", "program": "our DFT code", "run_in": "BLYP", "as_run": ["Our DFT code calculated the response to a field and the vibrations at Γ by perturbation theory in BLYP, for the relaxed crystal."], "by_quantity": ["birefringence: BLYP, of the electrons alone, at long wavelengths; in size", "refractive index: BLYP, of the electrons alone, at long wavelengths"], "in_general": "Perturbation theory gives the electronic permittivity and, except in most magnets, the Born charges. Where it can't take the ground state's functional, another stands in. Harmonic vibrations give the ions' part. Against measurements, r²SCAN's electronic permittivity was typically 5% off (HSE06's 2%), at worst 31% high or 66% low, and the top frequency 3%. Across 120 crystals, r²SCAN's static permittivity was typically 4% off below 20, and 21% above. Our DFT code gives the electrons' response and force constants. A repeat uses VASP. Our own scripts take slopes where runs give only forces or Berry phases, impose symmetry and sum rules, find the modes, and apply Gonze and Lee's formulas.", "caveats": ["In our tests r²SCAN's ε∞ was 7% above measurement in GaAs, but 29% in Cu₂O, whose band edge has d states."]}, "notes": ["Our DFT code calculated the response to a field and the vibrations at Γ by perturbation theory in BLYP, for the relaxed crystal."], "caution": "Some of these results are doubtful; see the notes after them.", "values": {"electronic_permittivity": 38.14, "static_permittivity": null, "refractive_index": 6.176, "birefringence": 0, "lowest_optical_vibration_at_Γ_in_cm⁻¹": -67, "highest_vibration_at_Γ_without_the_longitudinal_shift_in_cm⁻¹": -67, "highest_vibration_at_Γ_with_the_longitudinal_shift_in_cm⁻¹": 98}, "structure": {"cell": {"a": 6.598}, "sites": [["Sn", "4a", 0, 0, 0], ["Te", "4b", 0.5, 0.5, 0.5]], "relaxed_in": "BLYP", "starting_structure": "a measured one from the Crystallography Open Database"}, "notes_on_the_results": {"notes": ["Electronic permittivity ε∞, with the ions held: 38.14. Well below the gap and above the vibrations, the mean gives a refractive index of 6.176. In BLYP, whose gaps are usually too narrow, the least direct gap is only 0.40 eV, so the index and the figures that follow from it may be too large. In our tests r²SCAN's ε∞ was 7% above measurement in GaAs, but 29% in Cu₂O, whose band edge has d states.", "Born charges in e, as means over directions: Sn +6.95, Te −6.95.", "The static permittivity is too unsure to count as a result. A vibration at Γ is imaginary, at 67i cm⁻¹, so in BLYP the crystal would distort, unless zero-point motion or heat holds it. The ions' response holds only at a minimum. Moving the atoms along the vibration at 67i cm⁻¹ would lower the space group to I4mm, R3m or Imm2, or further, depending on how its components are combined. From the electrons and the real vibrations alone, the static permittivity would be 38.1.", "Optical vibrations at Γ, without the longitudinal shift, in cm⁻¹: 67i* (×3). Those marked * are infrared-active. With the field that a long polar wave brings, the highest frequency in any direction is 98 cm⁻¹."], "on_the_method": {"caveats": ["In BLYP, whose gaps are usually too narrow, the least direct gap is only 0.40 eV, so the index and the figures that follow from it may be too large.", "The static permittivity is too unsure to count as a result. A vibration at Γ is imaginary, at 67i cm⁻¹, so in BLYP the crystal would distort, unless zero-point motion or heat holds it."]}}, "run_times": {"this_calculation": ["Our DFT code, BLYP DFPT Γ-point phonons, permittivity and Born charges with their ground state (2 atoms, 8×8×8 k-mesh, 10×10×10 non-uniform k-mesh for the field's response in a reduced basis): 21 s on 4 vCPUs (Intel Xeon)."]}}